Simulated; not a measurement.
{"title": "NF₃ breaking its N–F bond, on bare amorphous InGaZnO₄", "sort": "an etchant's dissociation", "process": "chemical etching, by neutral molecules or atoms in a vacuum, with no ions, light or solvent", "equation": "the surface + NF₃(g) → F (on 2 Zn) + NF₂ (on 1 O)", "notation": "A star marks an atom that is bound to the rest of the solid, a dot a dangling bond, and (g) one molecule or atom in the gas.", "surface": "bare amorphous InGaZnO₄.", "molecules": ["NF₃, nitrogen trifluoride"], "series": [{"series": "A molecule breaks one of its bonds on a bare surface (the surface: bare amorphous InGaZnO₄)", "what_changes": "the etchant", "here": "NF₃"}, {"series": "A molecule breaks one of its bonds on a bare surface (the etchant: NF₃)", "what_changes": "the surface and its site", "here": "bare amorphous InGaZnO₄"}], "method": {"slab": "The slab was cut from a glass that the learned potential PET-MAD-S 1.6 quenched from the melt, and that r²SCAN+rVV10 relaxed to zero stress. Its lower part is held, and carries three split water molecules. That potential placed the water, and annealed the slab, and r²SCAN+rVV10 then chose among several forms. For this record DFT relaxed all but the 49 held atoms of the slab's 93 (Ga₁₂In₁₂Zn₁₂H₆O₅₁), in a periodic cell of 10.83 by 10.76 Å at 88° (1.16 nm²) that is 27.5 Å high. The cell's sides and the held atoms' places were set beforehand, with our DFT code, another plane-wave PAW code.", "dft": "Plane-wave PAW DFT in VASP 6.6.1, with a cutoff of 500 eV, the Γ point alone, Gaussian smearing of 0.01 eV and a dipole correction. Each gas is one molecule in a box, at the same cutoff. The PAW datasets are VASP's F_GW_new, Ga_d, H_GW, In_d, N_GW_new, O_GW_new and Zn_GW, whose projectors are applied in real space on slabs. Structures were converged on r²SCAN+rVV10's own forces, to 0.03 eV/Å unless a doubt says otherwise, by our optimiser, in which a learned potential only chooses the next point. Each energy is then a single point from a fresh start, with its total moment held at a whole number. Where a closed shell on a slab had orbitals that polarise easily, or a narrow gap, a start with opposed moments was tried too, and a triplet if that won, if the gap was narrow or, in r²SCAN+rVV10, if one atom had filled and empty levels close together. A molecule with a small gap was tried at other total moments. Other methods began from r²SCAN+rVV10's moments, and on a slab kept an open shell's total. The lowest state is given, and that search can miss a lower one. The values in HSE06-D3(BJ), rev-vdW-DF2 and RPBE are such single points on r²SCAN+rVV10's structures, and not those methods' own minima or saddles. RPBE has no dispersion term, so can put a state that dispersion binds, as it does a large adsorbed molecule, far too high. Short launches in RPBE start each run, seed its spins, and print the charges of r²SCAN+rVV10's orbitals, which they then hold still. Their energies and forces, of which VASP can warn, aren't used. HSE06's exact exchange is on VASP's coarser grid (PRECFOCK = Fast), which by an estimate puts about 1% of such cases off by 0.02 to 0.05 eV, or over 10% of a small value.", "search": "Paths were searched with the potential PET-MAD (PET-MAD-S 1.6, learned from r²SCAN without spin), with D3(BJ) added. From 16 choices of reacting atoms it relaxed 107 poses with the bonds half made, tried to climb from 16 of them to saddles, and drove the bonds from 10 other starts, and found 13 paths, repeats included. The choices were of these sorts: with F drawn to In and N to O; with F drawn to Ga and N to O; with F drawn to Zn and N to O. 4 of the lowest paths were then tried in DFT. The record gives one that runs downhill from the gas if there is one, and otherwise the lowest, preferring those without side reactions. Each saddle has a negative curvature in DFT, and was followed down on both sides. A lower path, or another reaction altogether, may exist. Any barrier between the gas and the path's start wasn't searched for in DFT. Beside those counts, a second search from 40 new starts, with another learned potential, offered DFT no further path. The lowest product was sought from poses of the whole gas, and then by 200 relaxations in another learned potential, with the fragments set down at random sites or as in like cases' products. DFT relaxed 3 of the forms that those searches gave. The times that are listed leave out those searches' runs on the potentials.", "zero_point_terms": "They are harmonic, from the vibrations of 11 atoms at and around the reacting bonds, with all the others held. DFT's are from central differences of 0.03 Å, which soften the turning of an X–H, so that a free H₂'s or HF's reads up to about 200i cm⁻¹. "}, "known_errors": ["This sort of step hasn't been checked against measurements. Where 17 saddles from the same search were set against experiments, mostly for small molecules on silicon and metals, r²SCAN+rVV10's energy from the gas was off by 0.38 eV on average (70% of their mean size), and too low in 16. These checks, and any counts of repeated searches, are from calculations in our DFT code, another code. The quickest 26 of 28 steps that were searched afresh in both codes had the same sort of outcome, though in one a search found only a part of the path. Their r²SCAN+rVV10 barriers and other energies differed by a mean 0.018 eV (under 2%), and by at most 0.05 eV but for two reaction energies (0.13 and 0.28 eV), whose searches probably found different products. The other 2 weren't compared.", "In a random 44 steps with a whole barrier, a harder search from another seed moved that by a mean 0.04 eV (3%), and lowered no highest saddle by over 0.05 eV, but in two it found only a barrier 0.3 or 0.5 eV (5 or 48%) higher. Of eight with a partial or stray path, it lowered one by 1.05 eV (75% of those barriers' mean). Of 11 with no barrier, it gave a saddle in one. ", "Energies are electronic ones, extrapolated to no smearing, with no zero-point, thermal or entropy terms and no spin–orbit coupling. They hold for this slab and coverage, and the slab's size wasn't varied for this case.", "The usual search tries only some starts, at nearby pairs of sites, so for a dissociation it can miss a much easier route, such as an attack from another side or by a farther atom."], "doubts": ["This is one patch of 1.2 nm² of one glass, whose sites differ from each other and from other patches'."], "reacting_bonds": {"mechanism_searched": "One N–F bond parts. The halves were drawn towards open atoms of the surface, but are free to end anywhere, or to part further.", "site_and_mechanism": "with F drawn to Zn and N to O", "bonds_to_break": ["F95–N94"], "pairs_that_the_search_drew_together": ["Zn62–F95", "O66–N94"]}, "outcome": "One saddle was found on the path. The lowest product found in which two of the gas's bonds have parted is 2 F (each on 1 Ga) + NF (on 1 O). The lowest product found with just one bond parted gives -1.99 eV in r²SCAN+rVV10, but has a poor site or pose, and from a better one its fragments parted further as DFT relaxed them.", "values": [{"quantity": "barrier", "definition": "The energy of the saddle less that of the adsorbed complex. The path itself starts 0.10 eV above the latter, and no barrier between those two was calculated.", "eV": {"r²SCAN+rVV10": 0.24, "HSE06-D3(BJ)": 0.58, "rev-vdW-DF2": 0.17, "RPBE": 0.22}, "agreement": "The slab's 3 methods with dispersion span 0.41 eV, or 171% of r²SCAN+rVV10's value.", "zero_point_term_to_add_eV": {"r²SCAN+rVV10": -0.03}}, {"quantity": "saddle's energy from the gas", "definition": "The energy of the saddle less that of the reactants apart. It's negative where the saddle lies below the gas's level.", "eV": {"r²SCAN+rVV10": -0.26, "HSE06-D3(BJ)": 0.21, "rev-vdW-DF2": -0.16, "RPBE": 0.36}, "agreement": "The slab's 3 methods with dispersion disagree on the sign, and span 0.47 eV, or 181% of r²SCAN+rVV10's value. RPBE, without dispersion, has the opposite sign to r²SCAN+rVV10.", "zero_point_term_to_add_eV": {"r²SCAN+rVV10": 0.0}}, {"quantity": "reverse barrier", "definition": "The energy of the saddle less that of the path's end.", "eV": {"r²SCAN+rVV10": 1.72, "HSE06-D3(BJ)": 2.13, "rev-vdW-DF2": 1.58, "RPBE": 1.76}, "agreement": "The slab's 3 methods with dispersion span 0.55 eV, or 32% of r²SCAN+rVV10's value.", "zero_point_term_to_add_eV": {"r²SCAN+rVV10": -0.02}}, {"quantity": "largest rise", "definition": "Each method's own largest rise from one state to a later one, between the reactants and the products, among the states that it calculated. In r²SCAN+rVV10 it's from the adsorbed complex to the saddle.", "eV": {"r²SCAN+rVV10": 0.24, "HSE06-D3(BJ)": 0.58, "rev-vdW-DF2": 0.17, "RPBE": 0.36}, "agreement": "The slab's 3 methods with dispersion span 0.41 eV, or 171% of r²SCAN+rVV10's value.", "zero_point_term_to_add_eV": {"r²SCAN+rVV10": -0.03}}, {"quantity": "adsorption energy", "definition": "The energy of the adsorbed complex less that of the reactants apart. It's negative where the gas binds, before it reacts. Only places near the reacting sites were searched.", "eV": {"r²SCAN+rVV10": -0.5, "HSE06-D3(BJ)": -0.37, "rev-vdW-DF2": -0.33, "RPBE": 0.14}, "agreement": "The slab's 3 methods with dispersion agree on the sign, and span 0.17 eV, or 34% of r²SCAN+rVV10's value. RPBE, without dispersion, has the opposite sign to r²SCAN+rVV10.", "zero_point_term_to_add_eV": {"r²SCAN+rVV10": 0.03}}, {"quantity": "reaction energy", "definition": "The energy of the path's end less that of the reactants apart. It's negative where the step releases energy. The product is the minimum in which this path ends, and may not be the lowest.", "eV": {"r²SCAN+rVV10": -1.99, "HSE06-D3(BJ)": -1.92, "rev-vdW-DF2": -1.74, "RPBE": -1.39}, "agreement": "The slab's 3 methods with dispersion agree on the sign, and span 0.25 eV, or 13% of r²SCAN+rVV10's value. RPBE, without dispersion, has the same sign as r²SCAN+rVV10.", "zero_point_term_to_add_eV": {"r²SCAN+rVV10": 0.02}}, {"quantity": "reaction energy to the lowest product found", "definition": "The energy of a further splitting, to the lowest product of a separate search over sites and conformers, which a learned potential proposed and DFT relaxed. No path to that product was calculated. This case's series take this value. In it N94 is bonded to O66 and F97; F95 is bonded to Ga83; F96 is bonded to Ga70. The lowest product also has O66–Ga83 parted, which its energy includes.", "eV": {"r²SCAN+rVV10": -2.88, "HSE06-D3(BJ)": -2.65, "rev-vdW-DF2": -2.62, "RPBE": -2.13}, "agreement": "The slab's 3 methods with dispersion agree on the sign, and span 0.26 eV, or 9% of r²SCAN+rVV10's value. RPBE, without dispersion, has the same sign as r²SCAN+rVV10."}], "rate_constants": {"about": "log₁₀ of rates in s⁻¹ over one saddle at one site, by harmonic transition-state theory. Each takes its method's energies, and r²SCAN+rVV10's quantum vibrations of the atoms that the zero-point terms cover, with those under 50 cm⁻¹ raised to that. The spread is that of the methods with dispersion. It isn't the whole error, since tunnelling, other paths, anharmonic motion and the other atoms' entropy are left out. None is given where a barrier is too low for the theory, or from a molecule that the method binds by under 3kT. They haven't been checked against measurements, and aren't rates of growth or etching.", "tables": [{"of": "From the gas over the saddle. It's for a free site and an ideal gas at 1 Torr, and holds while adsorbed molecules mostly desorb again. None is given where they would mostly fill the site.", "rates": [{"celsius": 25, "log10_per_second": {"r²SCAN+rVV10": null, "HSE06-D3(BJ)": -2.7, "rev-vdW-DF2": 3.6, "RPBE": -5.2}}, {"celsius": 250, "log10_per_second": {"r²SCAN+rVV10": 3.8, "HSE06-D3(BJ)": -0.7, "rev-vdW-DF2": 2.8, "RPBE": -2.2}, "spread_in_decades": 4.5}, {"celsius": 600, "log10_per_second": {"r²SCAN+rVV10": 3.2, "HSE06-D3(BJ)": 0.5, "rev-vdW-DF2": 2.6, "RPBE": -0.4}, "spread_in_decades": 2.7}]}, {"of": "From the adsorbed complex over the saddle. The molecule can desorb instead, so this doesn't rank gases by how readily they react.", "rates": [{"celsius": 25, "log10_per_second": {"r²SCAN+rVV10": 8.8, "HSE06-D3(BJ)": 2.9, "rev-vdW-DF2": 9.9, "RPBE": null}, "spread_in_decades": 7.0}, {"celsius": 250, "log10_per_second": {"r²SCAN+rVV10": 10.3, "HSE06-D3(BJ)": 7.0, "rev-vdW-DF2": 11.0, "RPBE": null}, "spread_in_decades": 4.0}, {"celsius": 600, "log10_per_second": {"r²SCAN+rVV10": 11.2, "HSE06-D3(BJ)": 9.2, "rev-vdW-DF2": 11.6, "RPBE": null}, "spread_in_decades": 2.4}]}, {"of": "Backwards from the path's end over the saddle.", "rates": [{"celsius": 25, "log10_per_second": {"r²SCAN+rVV10": -16.5, "HSE06-D3(BJ)": -23.5, "rev-vdW-DF2": -14.2, "RPBE": -17.1}, "spread_in_decades": 9.3}, {"celsius": 250, "log10_per_second": {"r²SCAN+rVV10": -4.1, "HSE06-D3(BJ)": -8.0, "rev-vdW-DF2": -2.7, "RPBE": -4.4}, "spread_in_decades": 5.3}, {"celsius": 600, "log10_per_second": {"r²SCAN+rVV10": 2.5, "HSE06-D3(BJ)": 0.2, "rev-vdW-DF2": 3.4, "RPBE": 2.4}, "spread_in_decades": 3.2}]}]}, "states": {"about": "All of these are r²SCAN+rVV10's, unless a key names another method. An atom's number is its place in the cell, and a bonded neighbour is any atom within about 1.3 times the sum of the covalent radii, which at a saddle can be a mere contact. Energies count from the surface before the step, with any arriving gas far away. An imaginary wavenumber is from DFT's curvature along a direction that the optimiser's model gave, so its size is roughly a lower limit. A slab's gap and edges are those of the whole thin slab at its k-points, surface states and underside included, so they aren't the material's own. Where a molecule has no bound empty level, its LUMO is a state of its box. The dipole is the whole cell's, and is positive where its positive end is on top. Bader's charges are from VASP's smooth valence density, in basins that critic2 found, and in tests lay up to 0.23 e from those of our DFT code (about 6% of Si's, and 10% of H's). ", "in_order": [{"state": "the surface before the step", "is": "a minimum", "bonded_neighbours_Å": {"Zn62": "O74 1.87, O71 1.90, O80 1.94", "O66": "Ga81 1.82, Ga83 1.83"}, "bader_charges_e": {"Zn62": 1.25, "O66": -1.18}, "gap_eV": {"r²SCAN+rVV10": 1.92, "HSE06-D3(BJ)": 2.99}, "band_edges_from_the_vacuum_eV": {"r²SCAN+rVV10": {"highest_filled": -7.24, "lowest_empty": -5.32}, "HSE06-D3(BJ)": {"highest_filled": -8.03, "lowest_empty": -5.04}}, "dipole_e_Å": -1.21}, {"state": "the arriving gas", "is": "a molecule of NF₃", "lengths_Å": {"F95–N94": 1.38}, "bonded_neighbours_Å": {"N94": "F97 1.38, F96 1.38, F95 1.38", "F95": "N94 1.38"}, "bader_charges_e": {"N94": 0.9, "F95": -0.3}, "homo_lumo_gap_eV": {"r²SCAN+rVV10": 8.01, "HSE06-D3(BJ)": 9.67}}, {"state": "the adsorbed complex", "is": "a minimum off the path, the lowest that was found with the gas whole, which may lie at another site", "energy_eV": -0.5, "lengths_Å": {"F95–N94": 1.36, "N94–Zn62": 2.31, "F97–Zn73": 2.88}, "bonded_neighbours_Å": {"Zn62": "O74 1.88, O71 1.91, O80 1.97, N94 2.31", "Zn73": "O69 1.83, O61 1.83, O80 2.06", "N94": "F96 1.36, F95 1.36, F97 1.39, Zn62 2.31", "F95": "N94 1.36", "F97": "N94 1.39"}, "bader_charges_e": {"Zn62": 1.27, "Zn73": 1.25, "N94": 0.86, "F95": -0.27, "F97": -0.3, "sum over the atoms from the gas": 0.02}, "gap_eV": {"r²SCAN+rVV10": 1.98, "HSE06-D3(BJ)": 3.05}, "dipole_e_Å": -1.0, "other_bonds_since_the_reactants": "Zn62–N94 formed"}, {"state": "the path's start", "is": "a minimum", "energy_eV": -0.4, "lengths_Å": {"F95–N94": 1.43, "Zn62–F95": 2.34, "O66–N94": 3.11}}, {"state": "the saddle", "is": "a saddle", "energy_eV": -0.26, "lengths_Å": {"F95–N94": 1.68, "Zn62–F95": 2.09, "O66–N94": 2.36}, "bonded_neighbours_Å": {"Zn62": "O74 1.88, O71 1.95, O80 1.99, F95 2.09", "O66": "Ga81 1.85, Ga83 1.86", "N94": "F97 1.33, F96 1.34, F95 1.68", "F95": "N94 1.68, Zn62 2.09"}, "bader_charges_e": {"Zn62": 1.31, "O66": -1.12, "N94": 0.86, "F95": -0.45, "sum over the atoms from the gas": -0.11}, "gap_eV": {"r²SCAN+rVV10": 1.78, "HSE06-D3(BJ)": 2.96}, "dipole_e_Å": -0.98}, {"state": "the path's end", "is": "a minimum", "energy_eV": -1.99, "lengths_Å": {"F95–N94": 3.96, "Zn62–F95": 1.94, "O66–N94": 1.36}, "bonded_neighbours_Å": {"Zn62": "O74 1.90, O71 2.02, O80 2.03, F95 1.94", "O66": "N94 1.36, Ga81 1.99, Ga83 2.02", "N94": "O66 1.36, F97 1.41, F96 1.41", "F95": "Zn62 1.94, Zn73 2.05"}, "bader_charges_e": {"Zn62": 1.34, "O66": -0.82, "N94": 0.78, "F95": -0.75, "sum over the atoms from the gas": -0.61}, "gap_eV": {"r²SCAN+rVV10": 1.79, "HSE06-D3(BJ)": 2.9}, "dipole_e_Å": -1.28, "other_bonds_since_the_reactants": "Zn73–F95 formed"}]}, "structures": {"about": "Positions in Å of the reacting groups and the atoms that hold them, with the vacuum along +z. The minima and saddles are r²SCAN+rVV10's. The slab is periodic in its plane, so two bonded atoms may be printed a cell apart.", "the path's start": "Zn62 9.03 0.13 15.49; O66 7.10 -2.88 17.02; O71 7.16 -0.11 15.24; Zn73 11.36 -2.72 15.84; O74 9.41 1.97 15.40; O80 10.37 -1.17 14.89; Ga81 8.28 -3.93 16.11; Ga83 6.73 -1.86 15.54; N94 9.61 -1.44 18.19; F95 9.24 -0.11 17.81; F96 9.33 -1.43 19.50; F97 11.00 -1.33 18.17", "the saddle": "Zn62 9.10 0.16 15.66; O66 7.01 -2.95 17.01; O71 7.21 -0.11 15.28; Zn73 11.31 -2.69 15.84; O74 9.43 1.99 15.39; O80 10.37 -1.16 14.87; Ga81 8.25 -3.98 16.09; Ga83 6.72 -1.86 15.52; N94 8.53 -1.37 17.88; F95 9.66 -0.14 17.65; F96 7.63 -0.69 18.59; F97 9.17 -2.09 18.81", "the path's end": "Zn62 9.17 0.08 15.84; O66 6.98 -2.93 16.97; O71 7.23 -0.03 15.31; Zn73 11.14 -2.30 16.25; O74 9.42 1.91 15.41; O80 10.41 -1.12 14.76; Ga81 8.37 -4.01 16.04; Ga83 6.64 -1.70 15.39; N94 6.57 -2.91 18.26; F95 9.91 -1.02 17.26; F96 5.98 -4.18 18.43; F97 7.77 -3.10 18.97"}, "run_times": ["search for the step's paths with the learned potential PET-MAD and D3(BJ) (97 atoms): 2,862 s on 16 vCPUs (AMD EPYC).", "starts for a second search with the learned potential PET-MAD and D3(BJ) (97 atoms): 450 s on 8 vCPUs (AMD EPYC).", "searches for saddles and their ends with a learned potential, and not DFT (97 atoms): 201 s on one shared H100.", "r²SCAN+rVV10 relaxation in VASP, with the learned potential PET-MAD choosing the steps, 7 runs (93 to 97 atoms): 1,045 to 2,977 s each on 32 vCPUs (AMD EPYC).", "r²SCAN+rVV10 single point in VASP, after a rough start in RPBE, 10 runs (93 to 97 atoms): 563 to 2,087 s each on 32 vCPUs (AMD EPYC, Intel Xeon).", "r²SCAN+rVV10 relaxation of a molecule in VASP, with the learned potential PET-MAD choosing the steps (4 atoms): 192 s on 8 vCPUs (AMD EPYC).", "r²SCAN+rVV10 single point of a molecule in VASP, after a rough start in RPBE (4 atoms): 182 s on 8 vCPUs (AMD EPYC).", "r²SCAN+rVV10 search for saddles and their ends in VASP, with the learned potential PET-MAD choosing the steps (97 atoms): 52,472 s on 32 vCPUs (Intel Xeon).", "rev-vdW-DF2 single point in VASP, after a rough start in RPBE, 5 runs (93 to 97 atoms): 1,370 to 2,828 s each on 16 vCPUs (AMD EPYC, Intel Xeon).", "RPBE single point in VASP, after a rough start in RPBE, 5 runs (93 to 97 atoms): 780 to 1,687 s each on 16 vCPUs (AMD EPYC, Intel Xeon).", "HSE06-D3(BJ) single point in VASP, after a rough start in RPBE, 5 runs (93 to 97 atoms): 1,053 to 4,153 s each on 32 vCPUs (AMD EPYC, Intel Xeon).", "rev-vdW-DF2 single point of a molecule in VASP, after a rough start in RPBE (4 atoms): 37 s on 8 vCPUs (AMD EPYC).", "RPBE single point of a molecule in VASP, after a rough start in RPBE (4 atoms): 19 s on 8 vCPUs (AMD EPYC).", "HSE06-D3(BJ) single point of a molecule in VASP, after a rough start in RPBE (4 atoms): 32 s on 8 vCPUs (AMD EPYC).", "r²SCAN+rVV10 force constants by finite differences in VASP, 4 runs (93 to 97 atoms): 7,409 to 15,468 s each on 32 vCPUs (AMD EPYC, Intel Xeon).", "r²SCAN+rVV10 force constants by finite differences in VASP (4 atoms): 621 s on 8 vCPUs (AMD EPYC)."]}